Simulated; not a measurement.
{"formula": "Y3RuO7", "space_group": "C222_1", "property": "magnetic ordering temperature, exchange couplings and magnons", "method": {"name": "r²SCAN fit to collinear orders' energies, with a classical Monte Carlo", "program": "The DFT code and UppASD 6.0.2", "known_error": "On insulators in our tests, it came within a quarter of the measured ordering temperature for 8 of 17, and was mostly too high."}, "notes": ["These values belong to the calculated collinear order, which may well not be the real one, and another order would have others.", "The couplings are from the energies of collinear orders, with the relaxed crystal held. 14 runs were made, in cells of up to 44 atoms. The k-meshes have 18 to 36 points.", "The model leaves out anisotropy, which can hold a collinear order against a small gain.", "The Curie–Weiss temperature is much rougher than an ordering temperature, and can have the wrong sign where couplings compete.", "A coupling's neighbours are the number of such pairs that an atom of its first site has, on average.", "With the same couplings, quantum spins S would have mean-field and Curie–Weiss temperatures (S + 1)/S times as large as these classical ones.", "The remaining notes are on the crystal's structure and ground state.", "r²SCAN can choose the wrong magnetic order, or give one to a crystal that really has none."], "caution": "Some of these results are doubtful; see the notes after them.", "structure": {"cell": {"a": 7.414, "b": 10.412, "c": 7.361}, "sites": [["Y", "4a", 0.0211, 0, 0], ["Y", "8c", 0.2329, 0.2682, 0.7542], ["Ru", "4a", 0.5002, 0, 0], ["O", "4b", 0, 0.1301, 0.25], ["O", "4b", 0, 0.5664, 0.25], ["O", "4b", 0, 0.8622, 0.25], ["O", "8c", 0.187, 0.3752, 0.0341], ["O", "8c", 0.2, 0.3773, 0.4739]], "relaxed_in": "r²SCAN", "starting_structure": "a calculated one from the Alexandria database"}, "values": {"neel_temperature_K": null, "mean_field_temperature_K": null, "curie_weiss_temperature_K": -80, "model_keeps_the_order": false, "magnon_bandwidth_meV": null, "mean_spins_with_what_they_induce_μB": {"Ru": 3.0}, "chief_couplings": [{"pair": "Ru–Ru", "distance_Å": 3.68, "neighbours": 2, "spins": "opposed", "J_meV": -4.65}, {"pair": "Ru–Ru", "distance_Å": 7.37, "neighbours": 4, "spins": "opposed", "J_meV": -2.12}, {"pair": "Ru–Ru", "distance_Å": 7.41, "neighbours": 2, "spins": "parallel", "J_meV": -1.43}]}, "ground_state": {"method": "r²SCAN", "program": "dft", "energy_above_hull_meV_per_atom": 0, "magnetic_order": "antiferromagnetic"}, "notes_on_the_results": {"notes": ["They are fitted to E = −Σ J e·e over pairs of unit vectors, so a positive J favours parallel spins. There are 5 couplings, out to 7.4 Å, which take in those of longer bonds. Of the couplings, 2 are too small to tell from none, and taken as none. The fit misses the energies by 0.71 meV per spin, where those energies span 18 meV per spin. So large a misfit could hide weak couplings that matter, so the results are rough.", "All of one atom's couplings add up to: Ru +14.9 meV. In such a sum each counts as positive where it favours this order. In the model, parallel spins lie 18 meV per spin above this order, with the structure held.", "Cooled in UppASD, the model ends in a spiral or canted state, 0.95 meV per spin below this order. That gain is 11.3% of the cooled state's energy. In that state the Ru–Ru pairs at 7.37 Å that are opposed in this order have a mean cosine of −0.83, and the Ru–Ru pairs at 7.41 Å that are parallel in this order have a mean cosine of −0.65. The gain is under twice what the fit misses its own energies by, so it doesn't show which state is really lower.", "In a classical Monte Carlo (UppASD) the cooled state orders at 40 K, against 65 K in mean field. Since that state isn't the collinear order that was calculated, neither of its temperatures is given as a value.", "The remaining notes are on the crystal's structure and ground state.", "Without a U, the gap in r²SCAN of a compound with moments on an open d shell can be several times too narrow.", "The ground state leaves out spin–orbit coupling, which is strong on Ru, and can change or remove the moments, and with them the order and any gap."]}, "run_times": {"this_property": ["r²SCAN single point, 2 runs (22 atoms, 36 k-points, spin-polarised): 35 to 57 s each on 4 vCPUs (AMD EPYC).", "r²SCAN single point, 12 runs (44 atoms, spin-polarised): from 17 s (18 k-points) to 43 s (24 k-points) on 16 vCPUs (AMD EPYC), summing to 5.5 min.", "UppASD, classical Heisenberg Monte Carlo temperature scan with the model's ground state (2 spins and 8 couplings per cell, supercells of some thousands of spins): 16 s on 16 vCPUs (AMD EPYC).", "Together these used 98 vCPU-minutes."]}}